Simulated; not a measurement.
{"formula": "BaCu2CrS4", "space_group": "I222", "property": "lattice thermal conductivity", "of": {"temperature_K": 300}, "method": {"name": "harmonic phonons by finite displacements in r²SCAN", "program": "Our DFT code for the forces and phonopy 4.13 for the interpolation, with our own scripts for the force constants and sums", "known_error": "In our tests of r²SCAN, 11 of 136 crystals with a measured structure had an imaginary mode, and in 7 crystals whose lowest mode was at 20i to 73i cm⁻¹, VASP's lay within 9 cm⁻¹ of it."}, "notes": ["Its magnetic state has less symmetry than its space group, as has any distortion that comes with it, which can split modes, and where it makes two kinds of one named point, the softer is listed.", "Wavevectors q are in the reciprocal axes of the conventional cell.", "The remaining notes are on the crystal's structure and ground state.", "r²SCAN can choose the wrong magnetic order, or give one to a crystal that really has none."], "caution": "The crystal's structure or ground state is in some doubt; see the notes after the results.", "values": {"conductivity_W_per_m_K": null}, "structure": {"cell": {"a": 6.002, "b": 7.379, "c": 8.155}, "sites": [["Ba", "2a", 0, 0, 0], ["Cu", "4j", 0, 0.5, 0.153], ["Cr", "2c", 0, 0, 0.5], ["S", "8k", 0.2066, 0.1713, 0.3378]], "relaxed_in": "r²SCAN", "starting_structure": "a calculated one from the Alexandria database"}, "ground_state": {"method": "r²SCAN", "program": "our DFT code", "energy_above_hull_meV_per_atom": 123, "magnetic_order": "antiferromagnetic"}, "notes_on_the_results": {"notes": ["No conductivity was calculated, since the Boltzmann equation needs every phonon to be real.", "There are imaginary modes at 6 of the 6 wavevectors that were calculated. The lowest calculated mode is 40i cm⁻¹ at the zone-boundary point q = (0, 0, 1). It has 89% of its kinetic energy on Cu. Cu moves furthest. So the crystal would distort at 0 K, unless zero-point motion prevents it. Heat can make such a structure stable, which harmonic phonons can't show.", "The remaining notes are on the crystal's structure and ground state.", "Without a U, the gap in r²SCAN of a compound with moments on an open d shell can be several times too narrow."]}, "run_times": {"this_property": ["Our DFT code, r²SCAN single point, 114 runs (spin-polarised): from 26 s (16 atoms, 180 k-points) to 6.5 min (32 atoms, 90 k-points) on 16 vCPUs, summing to 5.3 h.", "Our DFT code, PBEsol+U single point, 6 runs (16 atoms, spin-polarised): from 12 s (18 k-points, light settings) to 31 s (30 k-points) on 4 vCPUs (Intel Xeon), summing to 1.8 min.", "Our DFT code, PBEsol+U single point, 2 runs (16 atoms, spin-polarised): 26 s (128 k-points) and 28 s (108 k-points) on 16 vCPUs (Intel Xeon).", "Our DFT code, PBEsol+U search for the lowest filling of the orbitals, 2 runs (16 atoms, 9 k-points, spin-polarised, light settings): 25 to 27 s each on 4 vCPUs (Intel Xeon).", "Our DFT code, PBEsol+U relaxation (16 atoms, 48 k-points, spin-polarised, 12 steps): 16 s on 16 vCPUs (AMD EPYC).", "Our DFT code, PBEsol+U single point with band energies, 2 runs (16 atoms, 108 k-points, spin-polarised): 22 s (bands at 31 k-points) and 55 s (bands at 132 k-points) on 16 vCPUs (Intel Xeon).", "phonopy, phonon spectrum and thermal properties from given force constants (8 atoms): 2 s on 4 vCPUs (AMD EPYC).", "phonopy, phonon density of states from given force constants (8 atoms): 2 s on 4 vCPUs (AMD EPYC).", "Together these used 86 vCPU-hours."]}}